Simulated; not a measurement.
{"material": "amorphous Zr₉₂Hf₈ oxide", "nominal_atomic_percent": {"Hf": 2.67, "O": 66.67, "Zr": 30.67}, "how_its_cells_were_made": "The learned potential PET-MAD-S 1.6 cooled 6 melts of about 100 atoms (starting temperature 3500 to 4200 K) at 80 to 280 K/ps, with its pressure corrected to DFT's, to 45% of their starting temperature, and then to 300 K in a few ps. VASP, in r²SCAN+rVV10 without spin, then relaxed each glass's atoms and volume at 0 K. Springs kept the hot anions from pairing. So fast a quench leaves more disorder than a real glass has, and the composition may really crystallise or unmix.", "cell": "Number 3 of 6. One cell's values scatter about the glass's.", "atoms_in_the_cell": {"Hf": 3, "O": 66, "Zr": 30}, "structure": {"method": "A learned potential's quench, last relaxed in r²SCAN+rVV10 by our DFT code.", "cubic_cell_side_angstrom": 10.612, "positions_angstrom": {"Hf": [[10.49, 7.45, 5.97], [9.9, 7.27, 2.69], [8.13, 3.98, 2.06]], "O": [[7.19, 2.2, 1.99], [9.55, 5.77, 6.9], [4.46, 7.65, 6.97], [7.86, 1.06, 5.57], [6.08, 0.73, 7.87], [2.87, 4.06, 4.15], [6.37, 4.83, 1.65], [7.48, 7.95, 0.5], [7.19, 0.07, 3.22], [1.44, 6.22, 5.21], [4.94, 4.85, 8.06], [3.83, 8.47, 4.16], [7.65, 6.02, 9.1], [0.89, 5.78, 2.72], [7.52, 3.54, 7.22], [7.28, 3.91, 4.01], [0.69, 7.15, 7.82], [8.31, 8.5, 2.85], [9.16, 0.21, 0.83], [6.74, 9.24, 5.67], [5.53, 8.79, 2.01], [9.93, 3.35, 8.14], [10.45, 7.98, 0.81], [10.01, 3.59, 2.72], [1.52, 3.06, 1.51], [8.89, 0.83, 8.25], [3.96, 3.73, 0.21], [6.06, 0.33, 0.3], [9.06, 5.82, 1.46], [3.33, 10.08, 7.92], [9.57, 3.61, 5.34], [1.41, 3.81, 6.38], [5.2, 3.38, 5.49], [8.93, 9.05, 9.04], [3.51, 9.66, 0.29], [1.95, 0.23, 2.92], [3.66, 1.35, 1.47], [4.25, 1.59, 9.54], [4.95, 2.96, 2.83], [1.61, 3.99, 9.67], [3.29, 7.58, 9.41], [3.61, 2.69, 7.37], [1.49, 8.95, 6.09], [6.23, 8.81, 8.66], [2.32, 8.29, 2.2], [4.2, 5.97, 5.05], [2.62, 5.63, 7.83], [1.23, 1.39, 8.86], [6.74, 6.42, 6.45], [9.22, 3.38, 0.34], [0.0, 8.57, 4.11], [0.41, 0.92, 6.35], [0.96, 0.77, 0.57], [9.33, 6.26, 4.44], [9.17, 9.02, 6.31], [1.88, 6.15, 0.34], [6.37, 6.56, 3.69], [4.12, 6.03, 2.38], [5.21, 6.35, 10.32], [9.9, 0.42, 3.73], [4.74, 0.64, 3.71], [2.79, 0.9, 5.28], [1.07, 9.25, 9.28], [6.6, 3.09, 9.7], [1.05, 2.24, 3.95], [10.08, 5.5, 9.69]], "Zr": [[3.1, 2.03, 3.47], [7.44, 9.89, 1.36], [5.98, 6.86, 1.5], [2.71, 6.79, 3.58], [7.61, 9.92, 7.55], [8.09, 5.09, 5.65], [8.48, 9.72, 4.46], [3.4, 5.37, 9.81], [9.05, 7.31, 10.02], [4.82, 10.22, 9.36], [8.39, 4.07, 9.19], [0.41, 4.71, 0.86], [5.47, 7.76, 5.17], [2.54, 8.1, 7.62], [2.38, 1.13, 7.22], [10.31, 0.06, 9.64], [0.64, 5.0, 7.96], [5.43, 2.39, 0.75], [5.66, 2.75, 7.86], [1.93, 8.24, 0.2], [1.06, 10.44, 4.71], [5.24, 4.76, 3.68], [3.82, 9.84, 2.34], [5.85, 6.71, 8.3], [0.05, 1.55, 2.19], [9.38, 2.06, 6.62], [2.38, 2.15, 10.46], [3.4, 4.45, 6.28], [0.66, 4.23, 4.36], [6.41, 1.76, 3.99]]}}, "density": {"method": "The volume that VASP's r²SCAN+rVV10 gave after the learned potential's quench.", "known_error": "It was 4% from the measured density (root mean square) in 45 oxide glasses and dense films.", "g_per_cm3": 6.01}, "thermal_conductivity": {"method": "Calculated by the harmonic theory of Allen and Feldman, in r²SCAN+rVV10 without spin, by our plane-wave PAW DFT code. That relaxed the cell's atoms again at its volume, to 0.003 eV/Å, and found its force constants by perturbation theory, at 500 eV and Γ. They were interpolated to 4×4×4 wavevectors, with the long-ranged forces of the Born charges. A mode's diffusivity sums its couplings to the others by the heat flux, and we gave that sum's delta function a Gaussian's standard deviation of 1.2 meV, which is four spacings of the lower half of the modes. The modes have Bose–Einstein statistics, and the structure is frozen at every temperature. Anharmonicity, the long free paths of sound waves, any electrons' heat and a film's interfaces are left out.", "known_error": "It usually reads low, and it failed its check on films. For about 55 bulk oxide glasses at room temperature, it gave a median 0.8 of the measured value, and 0.65 to 1.1 for eight in ten. About a quarter of those were measured as diffusivities, which we multiplied by our own heat capacities. For 19 oxide and nitride films the median was 0.8 too, but that range was 0.5 to 1.6, and it predicted the changes between one laboratory's films no better than assuming none. In–Zn and In–Ga–Zn oxides read 0.45 to 0.75, and no oxide of Hf or Zr could be checked. Other temperatures are nearly unchecked, and the cold values can be much lower still, as Si₃N₄'s was at 100 K.", "at_300_k_w_per_m_k": 1.09, "along_x_y_and_z_at_300_k_w_per_m_k": [1.13, 1.04, 1.11], "by_temperature_w_per_m_k": {"100 K": 0.506, "150 K": 0.737, "200 K": 0.902, "250 K": 1.02, "300 K": 1.09, "400 K": 1.19, "500 K": 1.24, "600 K": 1.27}}, "dielectric_response": {"method": "Perturbation theory in r²SCAN+rVV10 by our DFT code, on a shifted 2×2×2 mesh, with the ions' part from the harmonic modes at Γ. One soft mode can dominate that part in a cell.", "known_error": "These weren't themselves checked against measurements. In 356 oxide cells both constants were a median 2% above those of a method in VASP, whose static constant erred by about 25% against measured oxides. That one was 1.6 to 1.8 times too high for five of nine films with much La or Zr, and only 0.4 to 0.6 of the four highest measured constants, those of Nb₂O₅, SrTa₂O₆, LaLuO₃ and a bismuth borate.", "electronic_dielectric_constant": 4.86, "static_dielectric_constant": 26.1, "mean_born_charges_e": {"Hf": 5.15, "O": -2.63, "Zr": 5.27}}, "notes_on_the_results": {"remarks": ["2 of the 6 melts showed Bragg peaks at first, and ended amorphous only when cooled again, faster."]}, "run_times": ["r²SCAN+rVV10 relaxation, perturbation theory with a field and Allen–Feldman sums in our DFT code (99 atoms): 588 s on 16 vCPUs (AMD EPYC)."]}